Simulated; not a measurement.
{"formula": "RbFeInF6", "space_group": "C2", "property": "band gap", "method": {"name": "HSE06, without phonons or spin–orbit coupling", "program": "dft", "known_error": "In our tests on 44 magnetic insulators of 3d metals, HSE06 missed the measured gap, mostly an edge of absorption, by 0.7 eV on average, and was usually too wide."}, "notes": ["The least direct gap is taken within one spin.", "Excitations within a partly filled d shell can absorb light far below this gap.", "HSE06 with spin–orbit coupling isn't set up here for magnets.", "Spin–orbit coupling, which is left out, may change this gap.", "Coordinates of k are in the reciprocal axes of the conventional cell.", "The remaining notes are on the crystal's structure and ground state.", "The crystal's structure is within 0.1 Å of space group P312.", "r²SCAN+U can choose the wrong magnetic order, or give one to a crystal that really has none.", "With a U, an order of the d orbitals can distort a crystal far more than it really does."], "caution": "The crystal's structure or ground state is in some doubt; see the notes after the results.", "values": {"band_gap_eV": 2.78, "gap_type": "between opposite spins", "valence_top_at": "zone-boundary point k = (0.5, 0.5, −0.5)", "conduction_bottom_at": "Γ", "least_direct_gap_eV": 2.93, "least_direct_gap_at": "Γ", "band_gap_with_spin_orbit_eV": null, "sizes_of_the_largest_moments_within_atomic_spheres_μB": {"Fe": 3.51}}, "structure": {"cell": {"a": 5.596, "b": 9.782, "c": 5.957, "beta": 90.05}, "sites": [["Rb", "2a", 0, 0, 0], ["Fe", "2b", 0, 0.6662, 0.5], ["In", "2b", 0, 0.333, 0.5], ["F", "4c", 0.1178, 0.5008, 0.6875], ["F", "4c", 0.1845, 0.8121, 0.6843], ["F", "4c", 0.187, 0.1929, 0.6944]], "relaxed_in": "r²SCAN+U (U = 2.5 eV on Fe)", "starting_structure": "a calculated one from the Alexandria database"}, "ground_state": {"method": "r²SCAN+U", "program": "dft", "energy_above_hull_meV_per_atom": 36, "band_gap_eV": 2.17, "magnetic_order": "ferromagnetic", "kind_of_order_is_decided_in_this_method": false}, "notes_on_the_results": {"notes": ["The valence top is in the minority spin, and the conduction bottom in the other.", "The remaining notes are on the crystal's structure and ground state.", "The crystal's relaxation began in space group P312 with 9 atoms in the primitive cell, and didn't keep that symmetry.", "The magnetic order is undecided, since the lowest states are too close to rank with confidence.", "The gap depends on the order: in r²SCAN+U and on the same k-points, another state, with opposed spins and no net moment, has a gap that is 0.07 eV wider."]}, "run_times": {"this_property": ["HSE06 single point with band energies (9 atoms, 45 k-points, bands at 6 k-points, spin-polarised): 47 s on 16 vCPUs (Intel Xeon)."]}}